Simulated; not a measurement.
{"formula": "Mn4As3P", "space_group": "Pmm2", "property": "electric field gradients and quadrupole couplings", "method": {"name": "r²SCAN", "program": "dft", "known_error": "In our tests on 74 crystals, none a known magnet or with a U, 83 quadrupole couplings lay typically 10% from the measured ones, but small ones can be far off, and in four salts with nearly degenerate d orbitals Fe's Mössbauer splittings were mostly 1.6 to 3 times too large."}, "notes": ["The gradients are for atoms at rest. Vzz is the tensor's principal value of largest size. A coupling is the size of eQVzz/h, for the isotope's tabulated quadrupole moment Q (Stone, IAEA, INDC(NDS)-0833, 2021). A site's number counts its element's sites in the structure's order.", "The gradients are those of the magnetic state, whose order, uneven filling of the orbitals or slight distortion can give a site a gradient or an asymmetry that the structure's symmetry forbids. Where it makes a site's atoms differ, the largest is given. An NQR line leaves out the hyperfine field of that order, which would split it.", "The remaining notes are on the crystal's structure and ground state.", "r²SCAN can give a metal moments that are too large, or that the real one lacks, and can choose the wrong order.", "r²SCAN's large moments on Mn made several metals' volumes over 5% too large in our tests."], "caution": "Some of these results are doubtful; see the notes after them.", "values": {"sites": {"Mn1": {"Vzz_1e21_V_per_m2": -2.91, "asymmetry": 0.01, "isotope": "55Mn", "quadrupole_coupling_size_MHz": 23.2, "highest_NQR_line_MHz": 6.97}, "Mn2": {"Vzz_1e21_V_per_m2": -2.96, "asymmetry": 0.02, "isotope": "55Mn", "quadrupole_coupling_size_MHz": 23.6, "highest_NQR_line_MHz": 7.09}, "As1": {"Vzz_1e21_V_per_m2": 1.87, "asymmetry": 0.1, "Vzz_axis": "along b", "isotope": "75As", "quadrupole_coupling_size_MHz": 14.1, "highest_NQR_line_MHz": 7.05}, "As2": {"Vzz_1e21_V_per_m2": 1.97, "asymmetry": 0.23, "Vzz_axis": "along b", "isotope": "75As", "quadrupole_coupling_size_MHz": 14.8, "highest_NQR_line_MHz": 7.48}, "As3": {"Vzz_1e21_V_per_m2": 1.59, "asymmetry": 0.05, "Vzz_axis": "along b", "isotope": "75As", "quadrupole_coupling_size_MHz": 12.0, "highest_NQR_line_MHz": 5.99}, "P": {"Vzz_1e21_V_per_m2": 0.68, "asymmetry": 0.02}}}, "structure": {"cell": {"a": 3.691, "b": 5.653, "c": 6.412}, "sites": [["Mn", "2g", 0, 0.2553, 0], ["Mn", "2h", 0.5, 0.2536, 0.4842], ["As", "1a", 0, 0, 0.3262], ["As", "1b", 0, 0.5, 0.6597], ["As", "1c", 0.5, 0, 0.8246], ["P", "1d", 0.5, 0.5, 0.1592]], "relaxed_in": "r²SCAN", "starting_structure": "a calculated one from the Open Quantum Materials Database"}, "ground_state": {"method": "r²SCAN", "program": "dft", "energy_above_hull_meV_per_atom": 17, "magnetic_order": "ferromagnetic"}, "notes_on_the_results": {"notes": ["By Löwdin's projections, As1's p orbital along the axis of Vzz holds 1.33 electrons, and the two across it 1.34 each on average; As2's p orbital along the axis of Vzz holds 1.32 electrons, and the two across it 1.33 each on average; As3's p orbital along the axis of Vzz holds 1.32 electrons, and the two across it 1.33 each on average. These counts move charge from anions to cations, so they compare only between sites with like neighbours, and to about 0.03 electron. In our tests an imbalance of under 0.2 electron followed the gradient poorly.", "At Mn1, Mn2 and P, a coarser mesh of k-points may change the gradient by up to a quarter, or by 0.04 × 10²¹ V/m² where it is small.", "The remaining notes are on the crystal's structure and ground state.", "The crystal's relaxation began in space group Pm with 8 atoms in the primitive cell, and ended within 0.03 Å of the higher symmetry of space group Pmm2."]}, "run_times": {"this_property": ["r²SCAN single point with electric field gradients, 2 runs (8 atoms, spin-polarised): 62 s (1,344 k-points) and 2.7 min (2,880 k-points) on 16 vCPUs (AMD EPYC).", "r²SCAN single point (8 atoms, 704 k-points, spin-polarised): 63 s on 16 vCPUs (AMD EPYC).", "Together these used 77 vCPU-minutes."]}}